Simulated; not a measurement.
{"formula": "Ni4Pt3", "space_group": "R3", "property": "magnetic moments under pressure", "method": {"name": "r²SCAN, from cells of slightly less and more volume with the shape and atoms relaxed, at 0 K", "program": "dft", "known_error": "In our tests of r²SCAN on three strongly magnetic metals, the net moment's fall with pressure was within 12% of the measured one in two of them, but three times too small in YFe₂, and in 29 crystals whose d ln m/d ln V was 1 or more, another meta-GGA found no magnetic order in half, and typically differed by a factor of two in the rest."}, "notes": ["The values leave out spin–orbit coupling.", "The remaining notes are on the crystal's structure and ground state.", "r²SCAN can give a metal moments that are too large, or that the real one lacks, and can choose the wrong order."], "caution": "Some of these results are doubtful; see the notes after them.", "structure": {"cell": {"a": 6.931, "c": 6.494}, "sites": [["Ni", "3a", 0, 0, 0], ["Ni", "9b", 0.0463, 0.2328, 0.6748], ["Pt", "9b", 0.1426, 0.7227, 0.0058]], "relaxed_in": "r²SCAN", "starting_structure": "a calculated one from the Alexandria database"}, "values": {"log_moment_slope_with_log_volume": 0.54, "hydrostatic_bulk_modulus_GPa": 209}, "ground_state": {"method": "r²SCAN", "program": "dft", "energy_above_hull_meV_per_atom": 49, "magnetic_order": "ferromagnetic"}, "notes_on_the_results": {"notes": ["With 2% less and more volume (steps of 0.02 in ln V), and the shape and atoms relaxed, in the same magnetic order, the pressure changes by +4.43 and −3.93 GPa, which is a bulk modulus of 209 GPa. Each 1% of volume changes a by 0.30% and c by 0.40%.", "The integral of the spin density's size, which is 0.75 μB per atom, changes by −1.08% when squeezed and by +1.09% when stretched, so d ln m/d ln V is 0.54. The net moment changes by −0.031 and +0.033 μB per formula unit.", "Its elastic constants didn't settle whether the structure is mechanically stable, and these results are for it with its symmetry kept.", "The remaining notes are on the crystal's structure and ground state.", "Another structure of this formula, one from Alexandria in space group Immm, lies 43 meV per atom below the crystal."]}, "run_times": {"this_property": ["r²SCAN relaxation in a fixed cell, 7 runs (7 atoms, 1,152 k-points, spin-polarised): from 43 s (2 steps) to 86 s (4 steps) on 16 vCPUs (AMD EPYC), summing to 6.8 min."]}}